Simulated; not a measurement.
{"formula": "Sr7H12Br2", "space_group": "P-6", "property": "effective masses", "method": {"name": "r²SCAN without spin–orbit coupling or phonons, as the bare bands' conductivity masses, averaged over each edge's carriers at 300 K", "program": "The DFT code and BoltzTraP2 26.3.1"}, "notes": ["A carrier's mass is the harmonic mean over directions.", "The distance to the next band is the least at one k-point, among the states within 0.1 eV of the edge.", "Spin–orbit coupling splits a degenerate valence top, and can make the holes' density-of-states mass lighter.", "The remaining notes are on the crystal's structure and ground state.", "The gap in r²SCAN is typically 20 to 30% too narrow, by our tests."], "caution": "Some of these results are doubtful; see the notes after them.", "structure": {"cell": {"a": 10.047, "c": 4.003}, "sites": [["Sr", "1a", 0, 0, 0], ["Sr", "3j", 0.4079, 0.1001, 0], ["Sr", "3k", 0.1098, 0.7169, 0.5], ["H", "3j", 0.121, 0.2746, 0], ["H", "3j", 0.4236, 0.3622, 0], ["H", "3k", 0.0501, 0.4396, 0.5], ["H", "3k", 0.2135, 0.1088, 0.5], ["Br", "1c", "1/3", "2/3", 0], ["Br", "1f", "2/3", "1/3", 0.5]], "relaxed_in": "r²SCAN", "starting_structure": "a calculated one from the Materials Project"}, "values": {"electron_mass_mₑ": 3.1, "electron_masses_by_direction_mₑ": {"in the ab plane": 3.6, "along c": 2.4}, "electron_density_of_states_mass_mₑ": 4.1, "effective_density_of_conduction_states_at_300_K_per_cm3": 2.1e+20, "conduction_bottom_at": "H", "distance_to_the_next_conduction_band_eV": 0.07, "hole_mass_mₑ": 3.4, "hole_masses_by_direction_mₑ": {"in the ab plane": 12, "along c": 1.4}, "hole_density_of_states_mass_mₑ": 6.3, "effective_density_of_valence_states_at_300_K_per_cm3": 4e+20, "valence_top_at": "Γ", "distance_to_the_next_valence_band_eV": 0.0}, "ground_state": {"method": "r²SCAN", "program": "dft", "energy_above_hull_meV_per_atom": 0, "magnetic_order": "none"}, "notes_on_the_results": {"notes": ["Two bands meet at the valence top."], "on_the_method": {"known_error": "We have no test on bands as narrow as its electrons' and holes', whose masses depend strongly on the functional, and whose real carriers often hop as small polarons."}}, "run_times": {"this_property": ["r²SCAN single point with band energies, 5 runs (21 atoms, 54 k-points): from 8 s (bands at 24 k-points) to 25 s (bands at 320 k-points) on 16 vCPUs (AMD EPYC), summing to 80 s.", "BoltzTraP2, band interpolation and Boltzmann transport (21 atoms, 8 bands, 276 irreducible k-points): 4 s on 4 vCPUs (Intel Xeon).", "Together these used 22 vCPU-minutes."]}}